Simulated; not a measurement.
{"series": "H on the dangling bonds in a stack of HfO₂/SiO₂ on Si₀.₅Ge₀.₅(001)", "what_changes": "the site", "about": "These values are gathered from the members' own records, and the series may have further members that aren't given here. A pair of members is compared in the methods that have both. The methods disagree on it if two put it in opposite orders, each by more than any stated margin, and it's otherwise too close to tell if one is within that margin. Signs are counted likewise. A percentage is null where the mean size is within the margin. Agreement between methods doesn't show that they're right.", "quantities": [{"quantity": "the binding energy against the free atoms or radicals, in eV, with the Fermi level at mid-gap in Si₀.₅Ge₀.₅", "methods_and_checks": ["Plane-wave PAW DFT, with waves that fade out about a cutoff of 510 eV and end at 561, the one k-point (¼, ¼, ¼) and 0.01 eV of Gaussian smearing. The meta-GGA r²SCAN and the screened hybrid HSE06 each relaxed all the atoms, at a fixed lattice. The learned potential PET-MAD proposed the forms. Each defect is in its lowest held charge, and a group such as OH is whole unless a note says otherwise. A layer's band edges are calculated apart, in the same functional on a k-mesh, and lined up by the potential at its inner atoms. They are the bulk material's, and lack a thin layer's confinement, though a monolayer's are those of the lone sheet. A crystal's have r²SCAN's shift from spin–orbit coupling, which nothing else has, and a glass's lie in the tails of its bands. Against 10 measured activation energies of H₂'s reaction with dangling bonds and of the H's loss, with zero-point terms, HSE06 was 0.35 eV off on average (16% of their size). That missed our marks, but beat predicting no change between like cases. The others' mean misses were: HISS 0.36 eV (17%), r²SCAN 0.39 eV (18%). At the Si and Ge of a channel, its barriers counted from H₂ in the gas were on average 0.33 eV too low (21%), and its energies to free an H atom 0.48 eV too high (18%). Some of the measured barriers count from H₂ dissolved in the oxide, which could move that first error by 0.1 eV (6%) either way. Those are all in Si, SiGe, SiC or SiO₂, and no other material's, passivant's or step's energy was checked. r²SCAN's anharmonic X–H stretches were on average 2.6% from 12 measured ones, some of them on free surfaces. That failed our check, as it did no better between like cases than predicting no change. Against 10 measured levels of dangling bonds at Si and SiC under SiO₂, HSE06 was 0.58 eV off on average (28% of the gap). That failed our check, as it did no better between like cases than predicting no change. On Si its +1/0 levels were on average 0.31 eV too low (28%), and its 0/−1 levels 0.13 eV too high (12%). On SiC those of a C adatom over a second-layer C, which may not be the measured centre, were 2.01 eV too high (62%). Against 46 measured levels of main-group defects in bulk crystals, placed in the middle of such stacks' channels, HSE06 gave a value for 43, and was 0.13 eV off on average (7% of the gap). That missed our marks, but beat predicting no change between like cases. Against 24 measured levels of transition metals placed likewise, HSE06 was 0.18 eV off on average (13% of the gap). That passed our check. Against 9 measured levels in insulators, which are less surely assigned, HSE06 gave a value for 7, and was 0.54 eV off on average (8% of the insulator's calculated gap), mostly too low. That missed our marks, but beat predicting no change between like cases. Against 36 measured valence offsets at insulators, HSE06 was 0.73 eV off on average (36% of their size), mostly too low. That missed our marks, but beat predicting no change between like cases. HSE06's isotropic hyperfine couplings were a median of 22% from 9 measured ones. That missed our marks, but beat predicting no change between like cases. For HfO₂/SiO₂ on Si₀.₅Ge₀.₅(001), the HSE06 barrier for holes from amorphous HfO₂ into amorphous SiO₂, as a mean over its interfaces, is 0.54 eV (53%) under the median of 2 laboratories' measurements. For HfO₂/SiO₂ on Si₀.₅Ge₀.₅(001), the HSE06 barrier for electrons from Si₀.₅Ge₀.₅ into amorphous SiO₂, as a mean over its interfaces, is 0.75 eV (24%) under one laboratory's measurement. "], "members": [{"member": "a dangling bond on Si, backed by one Ge, one O and one Si, at H102, 0.6 Å into the Si₀.₅Ge₀.₅ from interface 1, the upper (001) face of Si₀.₅Ge₀.₅ under SiO₂", "HSE06": 3.52, "HISS": 3.6, "r²SCAN": 3.55}, {"member": "a dangling bond on Si, backed by one Ge, one O and one Si, at H114, 0.4 Å into the Si₀.₅Ge₀.₅ from interface 4, the lower (001) face of Si₀.₅Ge₀.₅ under SiO₂", "HSE06": 3.64, "HISS": 3.71, "r²SCAN": 3.65}, {"member": "a dangling bond on Si, backed by two Si and one Ge, at H104, 0.6 Å into the Si₀.₅Ge₀.₅ from interface 1, the upper (001) face of Si₀.₅Ge₀.₅ under SiO₂", "note": "At mid-gap HSE06 has the charge −1 when bare, and 0 with the passivant.", "HSE06": 3.39, "HISS": 3.52, "r²SCAN": 3.35}, {"member": "a dangling bond on Si, backed by two Si and one Ge, at H116, 0.6 Å into the Si₀.₅Ge₀.₅ from interface 4, the lower (001) face of Si₀.₅Ge₀.₅ under SiO₂", "note": "At mid-gap HSE06 has the charge −1 when bare, and 0 with the passivant.", "HSE06": 3.22, "HISS": 3.38, "r²SCAN": 3.2}], "agreement": {"margin": 0.05, "all methods": {"on_each_member's_sign": {"agree": 4, "disagree": 0}, "on_each_pair's_order": {"agree": 6, "disagree": 0}}, "HISS against HSE06": {"on_each_member's_sign": {"agree": 4, "disagree": 0}, "on_each_pair's_order": {"agree": 6, "disagree": 0}, "mean_difference": 0.11, "mean_absolute_difference_as_percent_of_the_mean_size": 3.2, "mean_absolute_difference_in_changes_between_members_as_percent_of_their_mean_size": 23.0}, "r²SCAN against HSE06": {"on_each_member's_sign": {"agree": 4, "disagree": 0}, "on_each_pair's_order": {"agree": 6, "disagree": 0}, "mean_difference": -0.005, "mean_absolute_difference_as_percent_of_the_mean_size": 0.7, "mean_absolute_difference_in_changes_between_members_as_percent_of_their_mean_size": 17.3}}}, {"quantity": "the energy that passivation takes up, in eV, with atoms exchanged with their elements and the Fermi level at mid-gap in Si₀.₅Ge₀.₅", "methods_and_checks": ["Plane-wave PAW DFT, with waves that fade out about a cutoff of 510 eV and end at 561, the one k-point (¼, ¼, ¼) and 0.01 eV of Gaussian smearing. The meta-GGA r²SCAN and the screened hybrid HSE06 each relaxed all the atoms, at a fixed lattice. The learned potential PET-MAD proposed the forms. Each defect is in its lowest held charge, and a group such as OH is whole unless a note says otherwise. A layer's band edges are calculated apart, in the same functional on a k-mesh, and lined up by the potential at its inner atoms. They are the bulk material's, and lack a thin layer's confinement, though a monolayer's are those of the lone sheet. A crystal's have r²SCAN's shift from spin–orbit coupling, which nothing else has, and a glass's lie in the tails of its bands. Against 10 measured activation energies of H₂'s reaction with dangling bonds and of the H's loss, with zero-point terms, HSE06 was 0.35 eV off on average (16% of their size). That missed our marks, but beat predicting no change between like cases. The others' mean misses were: HISS 0.36 eV (17%), r²SCAN 0.39 eV (18%). At the Si and Ge of a channel, its barriers counted from H₂ in the gas were on average 0.33 eV too low (21%), and its energies to free an H atom 0.48 eV too high (18%). Some of the measured barriers count from H₂ dissolved in the oxide, which could move that first error by 0.1 eV (6%) either way. Those are all in Si, SiGe, SiC or SiO₂, and no other material's, passivant's or step's energy was checked. r²SCAN's anharmonic X–H stretches were on average 2.6% from 12 measured ones, some of them on free surfaces. That failed our check, as it did no better between like cases than predicting no change. Against 10 measured levels of dangling bonds at Si and SiC under SiO₂, HSE06 was 0.58 eV off on average (28% of the gap). That failed our check, as it did no better between like cases than predicting no change. On Si its +1/0 levels were on average 0.31 eV too low (28%), and its 0/−1 levels 0.13 eV too high (12%). On SiC those of a C adatom over a second-layer C, which may not be the measured centre, were 2.01 eV too high (62%). Against 46 measured levels of main-group defects in bulk crystals, placed in the middle of such stacks' channels, HSE06 gave a value for 43, and was 0.13 eV off on average (7% of the gap). That missed our marks, but beat predicting no change between like cases. Against 24 measured levels of transition metals placed likewise, HSE06 was 0.18 eV off on average (13% of the gap). That passed our check. Against 9 measured levels in insulators, which are less surely assigned, HSE06 gave a value for 7, and was 0.54 eV off on average (8% of the insulator's calculated gap), mostly too low. That missed our marks, but beat predicting no change between like cases. Against 36 measured valence offsets at insulators, HSE06 was 0.73 eV off on average (36% of their size), mostly too low. That missed our marks, but beat predicting no change between like cases. HSE06's isotropic hyperfine couplings were a median of 22% from 9 measured ones. That missed our marks, but beat predicting no change between like cases. For HfO₂/SiO₂ on Si₀.₅Ge₀.₅(001), the HSE06 barrier for holes from amorphous HfO₂ into amorphous SiO₂, as a mean over its interfaces, is 0.54 eV (53%) under the median of 2 laboratories' measurements. For HfO₂/SiO₂ on Si₀.₅Ge₀.₅(001), the HSE06 barrier for electrons from Si₀.₅Ge₀.₅ into amorphous SiO₂, as a mean over its interfaces, is 0.75 eV (24%) under one laboratory's measurement. "], "members": [{"member": "a dangling bond on Si, backed by one Ge, one O and one Si, at H102, 0.6 Å into the Si₀.₅Ge₀.₅ from interface 1, the upper (001) face of Si₀.₅Ge₀.₅ under SiO₂", "HSE06": -1.25, "HISS": -1.34, "r²SCAN": -1.22}, {"member": "a dangling bond on Si, backed by one Ge, one O and one Si, at H114, 0.4 Å into the Si₀.₅Ge₀.₅ from interface 4, the lower (001) face of Si₀.₅Ge₀.₅ under SiO₂", "HSE06": -1.37, "HISS": -1.45, "r²SCAN": -1.32}, {"member": "a dangling bond on Si, backed by two Si and one Ge, at H104, 0.6 Å into the Si₀.₅Ge₀.₅ from interface 1, the upper (001) face of Si₀.₅Ge₀.₅ under SiO₂", "note": "At mid-gap HSE06 has the charge −1 when bare, and 0 with the passivant.", "HSE06": -1.12, "HISS": -1.25, "r²SCAN": -1.02}, {"member": "a dangling bond on Si, backed by two Si and one Ge, at H116, 0.6 Å into the Si₀.₅Ge₀.₅ from interface 4, the lower (001) face of Si₀.₅Ge₀.₅ under SiO₂", "note": "At mid-gap HSE06 has the charge −1 when bare, and 0 with the passivant.", "HSE06": -0.96, "HISS": -1.12, "r²SCAN": -0.86}], "agreement": {"margin": 0.05, "all methods": {"on_each_member's_sign": {"agree": 4, "disagree": 0}, "on_each_pair's_order": {"agree": 6, "disagree": 0}}, "HISS against HSE06": {"on_each_member's_sign": {"agree": 4, "disagree": 0}, "on_each_pair's_order": {"agree": 6, "disagree": 0}, "mean_difference": -0.115, "mean_absolute_difference_as_percent_of_the_mean_size": 9.8, "mean_absolute_difference_in_changes_between_members_as_percent_of_their_mean_size": 20.6}, "r²SCAN against HSE06": {"on_each_member's_sign": {"agree": 4, "disagree": 0}, "on_each_pair's_order": {"agree": 6, "disagree": 0}, "mean_difference": 0.07, "mean_absolute_difference_as_percent_of_the_mean_size": 6.0, "mean_absolute_difference_in_changes_between_members_as_percent_of_their_mean_size": 19.1}}}]}